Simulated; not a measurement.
{"formula": "Cu2WS4", "space_group": "I-42m", "property": "Bader charges", "method": {"name": "r²SCAN+rVV10, with Bader's analysis of the density", "program": "our DFT code", "known_error": "In our tests on over 100 crystals, our DFT code's and VASP's mean charges of an element differed by 0.01 e in the median, and by about 0.3 e at most, in perchlorates, where our DFT code's match a calculation with all the electrons."}, "notes": ["A Bader charge is not an oxidation state: in a salt it's usually smaller, and in an alloy it also counts how the atoms share the space.", "Our own script averages the atoms' charges, and gives any maximum of the density on a bond between two like atoms of a non-metal or metalloid to those atoms.", "The values leave out spin–orbit coupling.", "The remaining notes are on the crystal's structure and ground state.", "r²SCAN+rVV10 puts Cu's and Ag's filled d levels too high, so such a compound's gap is typically 0.6 to 1.1 eV too narrow, and can close."], "values": {"mean_charges_e": {"Cu": 0.52, "W": 1.66, "S": -0.68}, "mean_basin_volumes_Å3": {"Cu": 13.2, "W": 14.1, "S": 26.6}}, "structure": {"cell": {"a": 5.393, "c": 10.12}, "sites": [["Cu", "4c", 0, 0.5, 0], ["W", "2a", 0, 0, 0], ["S", "8i", 0.239, 0.239, 0.1274]], "relaxed_in": "r²SCAN+rVV10", "starting_structure": "a measured one from the Crystallography Open Database"}, "ground_state": {"method": "r²SCAN+rVV10", "program": "our DFT code", "energy_above_hull_meV_per_atom": 39, "magnetic_order": "none"}, "run_times": {"this_property": ["Our DFT code, r²SCAN+rVV10 single point with Bader charges (7 atoms, 245 k-points): 10 s on 4 vCPUs (AMD EPYC)."]}}